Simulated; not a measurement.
{"formula": "CaHf2Ir3", "space_group": "P4/mmm", "property": "magnetic ground state among collinear orders", "method": {"name": "r²SCAN", "program": "dft", "known_error": "On metals with no moment on V to Ni or in an f shell in our tests, it told rightly whether a magnet has a net moment or is an antiferromagnet in 4 of 7, gave moments to 7 of 18 that have no magnetic order, and made weak magnets' moments several times too large. Its competing phases and elements may have used one too. Put on one zero, their energies agreed within 0.13 meV per atom in nine of ten, but about one magnetic run in fifty ended in another state."}, "notes": ["The moments are spins alone, and a site's is that within a sphere whose radius is about 0.4 of its atom's shortest bond.", "A label such as Ir1 counts that element's sites, in the structure's order.", "The polarisation is averaged over about 0.1 eV.", "The values leave out spin–orbit coupling."], "caution": "Some of these results are doubtful; see the notes after them.", "values": {"magnetic_order": "ferromagnetic", "kind_of_order_is_decided_in_this_method": false, "net_moment_μB_per_formula_unit": 0.05, "magnetisation_T": 0.006, "site_moments_μB": {"Ir1": 0.08}, "spin_polarisation_at_fermi_level_percent": 7, "list_of_orders": [{"order": "spins opposed in all of the Ir1–Ir1 pairs at 10.70 Å (0.2 μB on Ir)", "energy_meV_per_magnetic_atom": -0.4}, {"order": "parallel spins", "energy_meV_per_magnetic_atom": 0}, {"order": "no moments", "energy_meV_per_magnetic_atom": 6.3}]}, "structure": {"cell": {"a": 3.214, "c": 10.696}, "sites": [["Ca", "1a", 0, 0, 0], ["Hf", "2g", 0, 0, 0.3376], ["Ir", "1d", 0.5, 0.5, 0.5], ["Ir", "2h", 0.5, 0.5, 0.2005]], "relaxed_in": "r²SCAN", "starting_structure": "a calculated one from the Alexandria database"}, "ground_state": {"method": "r²SCAN", "program": "dft", "energy_above_hull_meV_per_atom": 0}, "notes_on_the_results": {"notes": ["By their coarse meshes of k-points, the list's energies can be several meV off.", "The magnetic order is undecided, since the lowest states are too close to rank with confidence. The values are for one of them. DFT often gives a metal weak moments that the real one lacks, so this one's may not be real.", "No state is clearly lower than this one, of those found from seven collinear starts. The list's distances and energies, per magnetic atom, are from rougher runs with fewer k-points, on the structure relaxed from parallel spins. With the two compared states relaxed and with the full k-points, the lowest of them lies 0.1 meV per magnetic atom below this state, which is too little to count. The atoms that count as magnetic here are 1/3 of the Ir."]}}